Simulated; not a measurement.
{"formula": "Pt0.5Pd1.5Al3", "space_group": "P-3m1", "property": "random alloy", "of": {"alloy": "(Pt1-xPdx)2Al3", "x": 0.75}, "method": {"name": "r²SCAN on a special quasirandom cell of 60 atoms, at 0 K and without the entropy of mixing", "program": "The DFT code, and icet 4.0 for the arrangement", "known_error": "We have no test on such alloys, and in our tests on eight alloys of two metals, the mixing energy missed the measured or fitted one by 17 meV per atom on average, and by 48 in Cu–Au."}, "notes": ["Neither end member was found to have moments, and the cell was calculated without spin.", "The distances are means over each shared site's 11 nearest atoms.", "The formation energy is relative to fcc Pt, fcc Pd (ferromagnetic in r²SCAN, unlike the real metal; the moments lower it by about 10 meV per atom) and fcc Al.", "Our list of phases has no other structure of this formula, so none was compared."], "values": {"mixing_energy_meV_per_atom": -0.7, "interaction_parameter_eV_per_shared_site": -0.009, "formation_energy_eV_per_atom": -0.874, "density_g_per_cm3": 7.06, "volume_Å3_per_atom": 15.91, "volume_above_vegards_law_percent": 0.0, "mean_nearest_neighbour_distances_Å": {"Pt–Pt": 2.97, "Pt–Pd": 2.95, "Pt–Al": 2.59, "Pd–Pd": 2.93, "Pd–Al": 2.6}}, "structure": {"cell": {"a": 4.218, "c": 5.161}, "sites": [[{"Pt": 0.25, "Pd": 0.75}, "2d", "1/3", "2/3", 0.1591], ["Al", "1a", 0, 0, 0], ["Al", "2d", "1/3", "2/3", 0.6464]], "relaxed_in": "r²SCAN", "starting_structure": "one between the relaxed Pt2Al3 and Pd2Al3, both begun in the structure of Pt2Al3, which is a calculated one from the Materials Project"}, "ground_state": {"method": "r²SCAN", "program": "dft", "energy_above_hull_meV_per_atom": 3}, "notes_on_the_results": {"notes": ["Among measured and predicted phases the hull is of Pd2Al3 (P-3m1), PtAl2 (Fm-3m) and PdAl (P2_13), and lies 4 meV per atom below the end members in this structure, from which the mixing energy is taken.", "The mixing energy takes the end members on the cell's own k-points, and would be −0.9 meV per atom with them on their usual meshes. In our tests on small cells of metals, the k-points left errors of up to 4 meV per atom in the mixing energy.", "The structure is the supercell's average, in Pt2Al3's symmetry, and the atoms lie up to 0.05 Å from its sites. A learned potential took the relaxation's first steps, and DFT finished it."]}, "run_times": {"this_property": ["r²SCAN single point, 10 runs (5 atoms): from 2 s (525 k-points, light settings) to 12 s (525 k-points, spin-polarised, light settings) on 4 vCPUs (AMD EPYC), summing to 58 s.", "r²SCAN single point, 3 runs: from 13 s (5 atoms, 1,440 k-points) to 6.2 min (60 atoms, 120 k-points) on 16 vCPUs, summing to 6.6 min.", "r²SCAN relaxation, 2 runs (5 atoms): 8 s (525 k-points, 4 steps) and 14 s (486 k-points, 5 steps) on 4 vCPUs (AMD EPYC).", "r²SCAN relaxation, 3 runs: from 7 s (5 atoms, 1,152 k-points, 3 steps) to 7.5 min (60 atoms, 48 k-points, 4 steps) on 16 vCPUs, summing to 7.7 min.", "r²SCAN single point with band energies, 2 runs (5 atoms, 800 k-points, bands at 330 k-points): 10 to 11 s each on 4 vCPUs (AMD EPYC).", "r²SCAN single point with density of states (5 atoms, 288 k-points, 2,304-point k-mesh for the density of states): 7 s on 4 vCPUs (AMD EPYC).", "r²SCAN+SOC single point with density of states (5 atoms, 288 k-points, 2,304-point k-mesh for the density of states): 13 s on 16 vCPUs (AMD EPYC).", "The learned potential PET-MAD, first guess at the structure, which DFT may not use (5 atoms): 12 s on 4 vCPUs (AMD EPYC).", "The learned potential PET-MAD, relaxations of the shaken end members, with the choice of their supercell (60 atoms): 22 s on 4 vCPUs (AMD EPYC).", "icet and the learned potential PET-MAD, search for a special quasirandom structure, and its relaxation to start DFT from (60 atoms): 23 s on 4 vCPUs (AMD EPYC).", "Together these used 4.1 vCPU-hours.", "Of these, the runs added for a random alloy's supercell (methods run: r²SCAN, a learned potential) used 4.0 vCPU-hours.", "A calculation may also rest on runs that weren't added for it.", "Its runs, timed or not, include those on its pure end members."]}}